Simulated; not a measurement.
{"formula": "Sc3Mg3Pd2Pt", "space_group": "P-62m", "property": "relaxed structure and formation energy", "method": {"name": "r²SCAN", "program": "dft", "known_error": "On alloys and other crystals with few anions or none in our tests, it missed measured formation enthalpies by 0.05 eV per atom and volumes by 1.5% on average. Its competing phases and elements may have used any of our builds. Put on one zero, their energies agreed within 0.13 meV per atom in nine of ten, but about one magnetic run in fifty ended in another state."}, "notes": ["A learned potential took the relaxation's first steps, and DFT finished it. No distortion of lower symmetry was looked for, except any that an order of spins or orbitals brings, so the crystal may be unstable against one.", "The values with spin–orbit coupling rest on a further run, with no atom moved. All the others leave it out.", "The hull is built from a list of measured and predicted phases of these elements, in the same method. Most of those were relaxed by a learned potential and then loosely by DFT, which in a few left the potential's cell as it was.", "In our tests the cohesive energies of 22 transition metals missed by 0.4 eV per atom on average, and a compound carries its elements' errors in proportion.", "The states at the Fermi level are averaged over about 0.1 eV.", "The formation energy is relative to hcp Sc (ferromagnetic in r²SCAN, unlike the real metal; the moments lower that metal by about 40 meV per Sc atom), hcp Mg, fcc Pd (ferromagnetic in r²SCAN, unlike the real metal; the moments lower that metal by about 10 meV per Pd atom) and fcc Pt.", "Our list of phases has no other structure of this formula, so none was compared."], "structure": {"cell": {"a": 7.065, "c": 3.984}, "sites": [["Sc", "3f", 0.4047, 0, 0], ["Mg", "3g", 0.7485, 0, 0.5], ["Pd", "2d", "1/3", "2/3", 0.5], ["Pt", "1a", 0, 0, 0]], "relaxed_in": "r²SCAN", "before_relaxation": {"source": "a calculated one from the Open Quantum Materials Database", "space_group": "P-62m", "cell": {"a": 7.141, "c": 3.938}, "sites": [["Sc", "3f", 0.4036, 0, 0], ["Mg", "3g", 0.747, 0, 0.5], ["Pd", "2d", "1/3", "2/3", 0.5], ["Pt", "1a", 0, 0, 0]]}}, "values": {"formation_energy_eV_per_atom": -0.717, "energy_above_hull_meV_per_atom": 23, "cohesive_energy_eV_per_atom": 4.17, "band_gap_eV": 0.0, "states_at_fermi_level_per_eV_per_atom": 0.7, "unenhanced_sommerfeld_coefficient_mJ_per_K2_per_mol_of_atoms": 1.64, "density_g_per_cm3": 5.94, "volume_Å3_per_atom": 19.13, "magnetic_order": "none", "formation_energy_with_spin_orbit_eV_per_atom": -0.712, "band_gap_with_spin_orbit_eV": 0.0, "states_at_fermi_level_with_spin_orbit_per_eV_per_atom": 0.72, "dimensions_of_bonding": 3, "is_polar": false, "nearest_neighbours_Å": {"Mg–Pt": 2.67, "Mg–Pd": 2.69, "Sc–Pt": 2.86}, "neighbours": {"Sc": "1 Pt at 2.86 Å, 4 Pd at 2.93 Å and 6 Mg (2 at 3.14 and 4 at 3.20 Å)", "Mg": "2 Pt at 2.67 Å, 2 Pd at 2.69 Å, 2 Mg at 3.08 Å and 6 Sc (2 at 3.14 and 4 at 3.20 Å)", "Pd": "3 Mg at 2.69 Å and 6 Sc at 2.93 Å", "Pt": "6 Mg at 2.67 Å and 3 Sc at 2.86 Å"}, "shortest_distances_of_other_pairs_Å": {"Sc–Sc": 3.72, "Pd–Pd": 3.98, "Pt–Pt": 3.98}, "lowest_mixture_of_other_formulas": [{"formula": "ScMg3Pd2", "space_group": "Fd-3m", "share_of_atoms": 0.667, "formation_energy_eV_per_atom": -0.587, "structure_is_by_analogy": true}, {"formula": "Sc2Pt", "space_group": "Pnma", "share_of_atoms": 0.333, "formation_energy_eV_per_atom": -1.047, "structure_is_from": "the Materials Project"}], "energy_above_that_mixture_meV_per_atom": 23}, "notes_on_the_results": {"notes": ["No lower state came from starting with parallel or opposed spins."]}, "run_times": {"relaxation_and_ground_state": ["The learned potential PET-MAD, first guess at the structure, which DFT may not use (9 atoms): 13 s on 4 vCPUs (AMD EPYC).", "r²SCAN single point, 11 runs: from 8 s (9 atoms, 225 k-points, light settings) to 38 s (18 atoms, 5×5×5 k-mesh, spin-polarised, light settings) on 4 vCPUs (AMD EPYC), summing to 3.3 min.", "r²SCAN single point, 3 runs (18 atoms, spin-polarised, light settings): from 22 s (162 k-points) to 23 s (180 k-points) on 16 vCPUs (AMD EPYC), summing to 68 s.", "r²SCAN relaxation (9 atoms, 243 k-points, 4 steps): 24 s on 4 vCPUs (AMD EPYC).", "r²SCAN relaxation (9 atoms, 588 k-points, 5 steps): 10 s on 16 vCPUs (AMD EPYC).", "r²SCAN single point with band energies (9 atoms, 360 k-points, bands at 144 k-points): 13 s on 16 vCPUs (AMD EPYC).", "r²SCAN single point with density of states (9 atoms, 128 k-points, 1,024-point k-mesh for the density of states): 21 s on 4 vCPUs (AMD EPYC).", "r²SCAN+SOC single point with density of states (9 atoms, 128 k-points, 1,024-point k-mesh for the density of states): 19 s on 16 vCPUs (AMD EPYC).", "Together these used 46 vCPU-minutes."]}}